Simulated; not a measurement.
{"formula": "TaSi2", "space_group": "P6_222", "property": "dilute substitutional solute", "of": {"solute": "Sr"}, "method": {"name": "r²SCAN supercell, relaxed in a fixed cell and corrected for its strain", "program": "dft", "known_error": "In pure non-magnetic metals, plain r²SCAN missed 22 measured heats of solution by 0.13 eV on average and up to 0.5, 32 changes of volume by 0.6 Å³ and up to 3.8, with transition metals' the worst, and 18 bindings with a vacancy by 0.07 eV and up to 0.2, and all three heats at saturation were 0.3 to 0.7 eV too high; no compound was checked."}, "notes": ["One atom of Sr took the place of one of Ta or Si in a supercell of 72 atoms that repeats every 9.6 Å, and the atoms were relaxed in the fixed cell. Each of two unlike sites was calculated.", "No site between the atoms was calculated. Each relaxation kept its starting symmetry, so a lower form with less would have been missed. Zero-point motion and the entropy of vibrations are left out.", "The values leave out spin–orbit coupling."], "caution": "Some of these results are doubtful; see the notes after them.", "values": {"replaces": "Ta", "heat_of_solution_from_its_element_eV": 3.92, "chemical_potential_of_the_replaced_atom_for_that_heat_from_its_element_eV": -1.38, "heat_of_solution_at_saturation_eV": 5.19, "change_of_volume_Å3_per_solute_atom": 16.8, "strongest_binding_with_a_neighbouring_vacancy_eV": 1.36, "that_vacancy_is_of": "Si"}, "structure": {"cell": {"a": 4.78, "c": 6.555}, "sites": [["Ta", "3c", 0.5, 0, 0], ["Si", "6i", 0.1583, 0.3166, 0]], "relaxed_in": "r²SCAN", "starting_structure": "a calculated one from the Materials Project"}, "ground_state": {"method": "r²SCAN", "program": "dft", "energy_above_hull_meV_per_atom": 0, "magnetic_order": "none"}, "notes_on_the_results": {"notes": ["Its heat of solution on Ta is 3.92 eV, counted from fcc Sr (space group Fm-3m, ferromagnetic in r²SCAN, unlike the real metal; the moments lower it by about 8 meV per atom). That is for the growth of the host that favours the solute most, with a chemical potential, counted from the element at 0 K, of −1.38 eV for Ta, in equilibrium with elemental Si. It would be 5.50 eV on Si, in the growth that favours each. So those differences aren't site preferences. In a growth in which the host is poorest in Ta, the Sr prefers the site of Ta to that of Si by 1.80 eV. In a growth in which the host is poorest in Si, the Sr prefers the site of Ta to that of Si by 1.14 eV. At saturation the heat on Ta is 5.19 eV, with chemical potentials, counted from the elements at 0 K, of −0.92 eV for Sr and −1.03 eV for Ta, in equilibrium with solid SrSi₂ from the Materials Project. The higher that is, the less dissolves.", "Relaxing moves the nearest atoms: 10 Si by 0.10 Å outwards on average. By the cell's stress and the host's bulk modulus, each atom of Sr would swell the crystal by 16.8 Å³, or 117% of a mean atom's volume. For the fixed cell's strain, 0.11 eV has been taken off its energy there. For so large a misfit, larger cells changed the heats by up to 0.2 eV in our tests. No moment was put on the solute.", "Its binding energy with a vacancy of Si at 2.60 Å is 1.36 eV, so they attract. There the Sr, which is on Ta, moves 0.91 Å towards the empty site, which is 35% of the way. With other neighbours it is 1.25 eV for Si at 2.73 Å, 0.43 eV for Si at 2.83 Å and −0.32 eV for Ta at 3.24 Å. Each is counted from the solute and the vacancy in cells of their own, with every cell corrected for its strain. With the vacancy of Si at 2.60 Å, the Sr has gone 35% of the way to that site, and the pair might part more easily by leaving it there. A lone vacancy takes 2.02 eV on Si and 2.12 eV on Ta, in the growth for which the heat of solution is given."]}, "run_times": {"this_property": ["Choice of a supercell: 3 s on 16 vCPUs (AMD EPYC).", "r²SCAN single point, 3 runs (9 atoms, 1,440 k-points): 17 to 19 s each on 4 vCPUs (AMD EPYC), summing to 53 s.", "r²SCAN single point, 16 runs: from 62 s (71 atoms, 18 k-points, spin-polarised) to 8.3 min (71 atoms, 180 k-points) on 16 vCPUs (AMD EPYC), summing to 46 min.", "r²SCAN relaxation in a fixed cell, 16 runs (18 k-points): from 38 s (72 atoms, 4 steps) to 92 s (71 atoms, 8 steps) on 16 vCPUs (AMD EPYC), summing to 16 min.", "Together these used 17 vCPU-hours.", "Its runs, timed or not, include those on the perfect crystal, but not any shared ones behind its elements' energies and its competing phases."]}}